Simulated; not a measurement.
{"formula": "Zr3IrPd", "space_group": "Cmcm", "property": "orbital make-up of the electronic states", "method": {"name": "r²SCAN, with Löwdin's projections of the states", "program": "our DFT code", "known_error": "In our tests on 61 crystals, our DFT code and VASP agreed within 0.05 eV on a centre and 1 point on a share nine times in ten, but another choice of orbitals often changes a share by 10 to 60% of itself, and typically moves a centre by 0.1 eV, or by 0.3 for an early metal's d and 0.7 for a metal's p."}, "notes": ["Our DFT code projects the states on free atoms' orbitals, made orthogonal by Löwdin's method, and our own script averages over energy, so counts and shares are approximate.", "A shell's centre is the mean energy of the middle 80% of its filled states, over all its element's atoms, and its marks are the means around their 10% and 90% points. Its count includes its share of the bonds, so a formally empty shell has one too.", "Energies are from the Fermi level, and states are counted down to −12 eV, or −17 for Zr 4d. A shell may have gaps between its marks, so its centre is a mean and needn't be a level. Weight in a distant band can pull a mark far out, and the centre too.", "Densities of states are of both spins, and are converged to about 5%, except beside narrow peaks and in dips. Those at the Fermi level are averaged over about 0.1 eV, so beside a steep edge they take in its tail.", "The rest of the states lies in shells that aren't named, such as most elements' outer s, or in no orbital, as between the atoms. Most metals' empty p shells aren't projected on, so their neighbours' counts and shares take in part of that weight.", "These states are calculated without spin–orbit coupling, which would split Ir 5d."], "structure": {"cell": {"a": 4.724, "b": 17.041, "c": 4.743}, "sites": [["Zr", "4c", 0, 0.0585, 0.25], ["Zr", "4c", 0, 0.2499, 0.25], ["Zr", "4c", 0, 0.4411, 0.25], ["Ir", "4c", 0, 0.8398, 0.25], ["Pd", "4c", 0, 0.6515, 0.25]], "relaxed_in": "r²SCAN", "starting_structure": "a calculated one from the Alexandria database"}, "values": {"filled_shells": {"Zr 4d": {"electrons_per_atom": 3.0, "centre_eV": -2.31, "lower_mark_eV": -4.7, "upper_mark_eV": -0.5}, "Ir 5d": {"electrons_per_atom": 8.0, "centre_eV": -3.38, "lower_mark_eV": -4.7, "upper_mark_eV": -1.9}, "Pd 4d": {"electrons_per_atom": 9.2, "centre_eV": -3.9, "lower_mark_eV": -4.8, "upper_mark_eV": -2.2}}, "states_at_the_fermi_level_per_eV_per_atom": 0.89, "mean_states_per_eV_per_atom_in_ranges_from_the_fermi_level": {"−1.5 to 0 eV": 0.77, "−0.3 to 0 eV": 0.61, "0 to 0.3 eV": 0.87, "0 to 1.5 eV": 1.1}, "shares_at_the_fermi_level_percent": {"Zr 4d": 65, "Pd 4d": 10, "Ir 5d": 8, "the rest": 17}, "states_at_the_fermi_level_per_eV_per_atom_of_its_element": {"Zr 4d": 0.97, "Ir 5d": 0.37, "Pd 4d": 0.43}}, "ground_state": {"method": "r²SCAN", "program": "our DFT code", "energy_above_hull_meV_per_atom": 69, "magnetic_order": "none"}, "notes_on_the_results": {"notes": ["Within 1.5 eV of the Fermi level the density of states, per eV and atom and averaged over about 0.1 eV, is highest (1.63) at +1.40 eV. Within 1.5 eV of the Fermi level it is lowest (0.54) at −0.15 eV."]}, "run_times": {"this_property": ["Our DFT code, r²SCAN single point with density of states (10 atoms, 8×8×8 k-mesh, 3,150-point k-mesh for the density of states): 59 s on 16 vCPUs (Intel Xeon)."]}}